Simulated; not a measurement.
{"formula": "RaAl2Br8", "space_group": "P2/c", "property": "lattice thermal conductivity", "of": {"temperature_K": 600}, "method": {"name": "the phonons' Boltzmann equation by relaxation times, with three-phonon and isotope scattering, and wave-like tunnelling between branches, on forces from r²SCAN+rVV10", "program": "The DFT code and phono3py 4.13, with our own scripts for the force constants", "known_error": "In our tests near 300 K, some in PBEsol, crystals that were too anharmonic for this method or had imaginary modes came out at 0.3 to 4 times the measured value."}, "notes": ["The crystal is taken as perfectly ordered, and any mixing of its elements on one kind of site, as in a solid solution, would usually lower the conductivity, and greatly if their masses differ widely.", "An element's sites are numbered in the order in which the structure lists them.", "Ra is taken as one isotope, and the defects that radioactive decay leaves in a real crystal, which lower its conductivity, are left out.", "Wavevectors q are in the reciprocal axes of the conventional cell.", "The vibrations are calculated without spin–orbit coupling, which can shift them with such heavy atoms.", "The remaining notes are on the crystal's structure and ground state.", "Nearly all the compounds of Ra from which the hull is built are copies of like elements' compounds, so a missing competing phase is likelier than usual.", "The gap of a halide in r²SCAN+rVV10 is typically 25 to 35% too narrow, by our tests."], "caution": "Some of these results are doubtful; see the notes after them.", "values": {"conductivity_W_per_m_K": null}, "structure": {"cell": {"a": 8.391, "b": 7.396, "c": 13.069, "beta": 103.9}, "sites": [["Ra", "2e", 0, 0.1422, 0.25], ["Al", "4g", 0.2184, 0.2851, 0.9504], ["Br", "4g", 0.0609, 0.2251, 0.6021], ["Br", "4g", 0.2783, 0.428, 0.4014], ["Br", "4g", 0.3015, 0.2677, 0.1319], ["Br", "4g", 0.3544, 0.0772, 0.8708]], "relaxed_in": "r²SCAN+rVV10", "starting_structure": "a guess, made by putting other elements into another crystal's structure, with its cell estimated from like compounds, by learned potentials and a fit to DFT's volumes"}, "ground_state": {"method": "r²SCAN+rVV10", "program": "dft", "energy_above_hull_meV_per_atom": 0, "magnetic_order": "none"}, "notes_on_the_results": {"notes": ["The conductivity isn't settled, since the fitted force constants give imaginary phonons, among them one of 8i cm⁻¹ at q = (1/2, 1/4, 0) (in the Brillouin zone of P2/c), with 74% of its kinetic energy on Br (41% on Br1 and 17% on Br2) and 24% on Ra, which may be the fit's error or a real instability.", "With the imaginary modes simply left out, phono3py gives 0.22 W/(m K) at 600 K, as a mean over directions, with principal values from 0.21 to 0.24. That is by relaxation times and tunnelling, and without four-phonon scattering. It may be far off, and counts as no value. In our test in DFT, five real crystals with modes of up to 110i cm⁻¹ came out at 0.3 to 1.9 times their measured conductivities.", "Its harmonic spectrum, by frozen waves, leaves it unsettled whether any mode is imaginary. The lowest came out at 7i cm⁻¹ at q = (1/2, 1/4, 0).", "The remaining notes are on the crystal's structure and ground state.", "The crystal's relaxation moved far from the starting structure."]}, "run_times": {"this_property": ["Drawing of randomly displaced supercells: 2 s on 4 vCPUs (AMD EPYC).", "r²SCAN+rVV10 single point, 74 runs: from 77 s (66 atoms, 2 k-points) to 5.8 min (110 atoms, 2 k-points) on 16 vCPUs (Intel Xeon), summing to 3.5 h.", "r²SCAN DFPT permittivity and Born charges with their ground state (22 atoms, 12 k-points, 72-point k-mesh for the field's response in a reduced basis): 5.6 min on 16 vCPUs (Intel Xeon).", "phono3py, harmonic phonons, after a fit of force constants to given forces (22 atoms, 315 q-points): 2.3 min on 16 vCPUs (AMD EPYC).", "phono3py, phonon Boltzmann transport by relaxation times with three-phonon scattering, after a fit of force constants to given forces (22 atoms, 315 q-points): 5.2 min on 16 vCPUs (AMD EPYC).", "Together these used 59 vCPU-hours."]}}